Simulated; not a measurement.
{"property": "formation energy and charge levels of a defect in a 2D semiconductor or insulator", "host": "monolayer SnS (puckered)", "formula": "SnS", "defect": "In on a site of Sn beside a vacancy on a site of S", "symbol": "In_Sn–v_S", "series": ["Atoms on a site of Sn, beside a vacancy on a site of S, in monolayer SnS, with what is put in changing", "Monolayers with In on the site of a cation beside a vacancy on the site of an anion, with the host changing"], "method": "Plane-wave PAW DFT in our DFT code, on a free-standing monolayer that repeats only in its plane, with no symmetry and no vibrations. r²SCAN+rVV10 made 82 rough relaxations in a cell of 48 sites at one k-point, from different sites, remade bonds, random moves and net spins, and from the lowest neutral shapes among 120 relaxations in a learned potential. The search had no starts from the learned potential PET-MAD. In 3,051 other cases its starts gave a neutral form over 0.1 eV (4% of a typical gap) below the other first starts' in 1.0%, and such a form of another defect in 2.4%. That test covered only neutral states. r²SCAN+rVV10 relaxed the lowest few at each charge in the main cell of 100 sites at Γ, and HSE06, which has no dispersion here, relaxed the lowest few of those, and each charge's shape at the next. r²SCAN+rVV10 also tried HSE06's lowest. rev-vdW-DF2 relaxed only r²SCAN+rVV10's lowest, or failing that HSE06's. Each of these three functionals has its own lattice, which is held. Forces were brought under 0.025 eV/Å. The charges from −2 to +2 were tried. The screened hybrid is a single point on HSE06's structure. It is r²SCAN with a share of exact exchange that follows the sheet's calculated screening, from 10% at short range to 100% at long range. Spin–orbit coupling is only in the values that name it, which are single points with any moment along the normal. Each listed charge's lowest state in the main cell was tested by our DFT code's search for lower electronic states. A charged cell is corrected to a lone defect by our own form of the dielectric-slab correction (after Komsa and others, Phys. Rev. X 4, 031044), with r²SCAN+rVV10's static polarisabilities and the far atoms' potentials.", "lab_check_and_known_error": "This kind missed its lab check for levels, sites and ionisation energies, and passed it for the type of doping. The levels were measured by tunnelling in Mo and W dichalcogenides on substrates, while these sheets are free, and are themselves uncertain by 0.1 to 0.35 eV. With spin–orbit shifts added, HSE06's one-electron levels missed 21 measured depths by 0.30 eV on average (14% of the gap, against a mark of 10%), mostly by being shallower, and ordered 87% of clearly different pairs rightly. Its charge transition levels missed 12 by 0.29 eV (15%), the screened hybrid's by 0.27 (14%), and both ordered only 55% rightly. HSE06 had the measured type of doping in 24 of 26 cases, and the site, shape or spin in 10 of 14, some of them measured on thicker crystals, and two hosts' ionisation energies missed by 3% on average. Before doubtful measurements were set aside those were 25 of 29, 10 of 15 and, for three hosts, 6%. No formation energy was checked against a measurement. In r²SCAN+rVV10, and mostly in Mo and W dichalcogenides, a cell about twice as large moved formation energies and levels by 0.02 eV on average (under 1% of the mean energy or gap), though a shallow carrier's can move by 0.2. In that functional VASP repeated 49 formation energies to 0.02 eV on average (0.7% of their mean size), and 99 levels to under 0.01 eV (0.3% of the gap). In 59 cases from across this kind, a search with three times the starts found an HSE06 state that was over 0.1 eV lower (4% of a typical gap) at 10 of 195 charges, by up to 0.85 eV, though at none in a Mo or W dichalcogenide.", "definitions": "A defect counts as named while its guests stay near their sites and no other atom leaves its own by most of a bond. Other defects of the same atoms, such as swaps, weren't searched in full. Charge transition levels are thermodynamic, between the lowest shapes and spins found at each charge, and include the weakly screened energy of charging a sheet in vacuum. Of the band gaps, only the screened hybrid's and G₀W₀'s have that energy too, so a level just beyond another method's edge (a negative depth) can be inside a free sheet's gap. The screened hybrid's depths can be a few tenths of an eV too large, as its gap is mostly wider than G₀W₀'s and lacks spin–orbit coupling. A substrate or a dielectric would narrow the gap, and make donors and acceptors shallower. A carrier spreads over the cell if its mean weight on the outer half of the atoms is over 60% of that on all. A charge that is only such a carrier isn't counted, and a method that doesn't hold a charge has no value for its levels. A defect that is positive at mid-gap acts as a donor, and one that is negative as an acceptor, while a neutral one may still be a deep trap. There two charges are given where a level lies within 0.1 eV, and a neutral defect's spread carrier counts as given up. The screening length is 2π times the in-plane polarisability. One-electron levels are Kohn–Sham eigenvalues above that method's valence band, aligned by the far atoms with no charge correction. They're among the ten bands on either side of the last filled one, less those that spread over the cell. Without spin or spin–orbit coupling each holds two electrons. HSE06's solid reservoirs have r²SCAN+rVV10's cells, which are scaled to its own minimum unless they hold layers, chains or molecules. In a limit that is rich in one of the host's elements, the monolayer sets the other's, and no further compound is considered. A method in which the monolayer is unstable against its elements has no such limits. Heights count from the bent sheet, and nearest atoms are in Å from the defect's middle, with z along the normal. Moments are Hirshfeld's. A small v is a vacancy.", "notes": ["In_Sn–v_S(+2) fits the model of its charge poorly, so its correction is less sure.", "In_Sn–v_S(+1) bends or strains the whole cell, so its energy depends on the cell's size.", "In_Sn–v_S(+1) fits the model of its charge poorly, so its correction is less sure.", "In_Sn–v_S(0) ended with another shape in rev-vdW-DF2 than it started with.", "In_Sn–v_S(-2) fits the model of its charge poorly, so its correction is less sure.", "In the screened hybrid the charge +2 isn't listed as stable, since it's the lowest only at Fermi levels where the perfect sheet itself traps carriers, or within 0.05 eV of those.", "In the screened hybrid the charge -2 isn't listed as stable, since it's the lowest only at Fermi levels where the perfect sheet itself traps carriers, or within 0.05 eV of those."], "host_values": {"lattice_constants_Å": {"HSE06": [3.965, 4.439], "r²SCAN+rVV10": [3.959, 4.353], "rev-vdW-DF2": [4.053, 4.243]}, "bonds_in_HSE06_Å": {"Sn–S": [2.57, 2.66]}, "band_gap_eV": {"HSE06": 2.23, "screened hybrid": 3.08, "r²SCAN+rVV10": 1.87, "rev-vdW-DF2": 1.51, "r²SCAN+rVV10 with spin–orbit coupling": 1.79, "G₀W₀ from r²SCAN, on HSE06's structure": 3.07}, "valence_band_from_the_vacuum_eV": {"HSE06": -5.21, "screened hybrid": -5.67, "r²SCAN+rVV10": -4.95, "rev-vdW-DF2": -4.79, "r²SCAN+rVV10 with spin–orbit coupling": -4.96}, "static_screening_length_in_r²SCAN+rVV10_Å": 79.6, "carriers_trapped_by_the_perfect_sheet": {"about": "In the same cells and methods, the sheet with no defect was searched for a pair of holes or of electrons that traps itself, from joined atoms and broken bonds, and in HSE06 for a single carrier, from a few distortions. A positive depth means that they are lower trapped than in the band, and a negative one that the state is metastable. No barrier to trapping was calculated, and none of this was checked against a measurement.", "states": [{"carriers": "an electron", "structure_in_HSE06": "Of the host's atoms, these have drawn together: S–Sn from 3.37 to 2.67 Å. Of the host's atoms, these have drawn apart: S–Sn from 2.66 to 3.12 Å, S–Sn from 2.66 to 3.15 Å and S–Sn from 2.66 to 3.26 Å. The sheet bends by 0.3 Å across the cell. The largest moment is 0.31 μB, on Sn.", "transition": "(0/-1)", "below_the_conduction_band_eV": {"HSE06": -0.44, "screened hybrid": -0.01}}, {"carriers": "two electrons", "structure_in_HSE06": "Of the host's atoms, these have drawn together: S–Sn from 3.37 to 2.61 Å, S–Sn from 3.37 to 2.69 Å, S–Sn from 3.37 to 2.75 Å and Sn–Sn from 4.16 to 3.01 Å. Of the host's atoms, these have drawn apart: S–Sn from 2.66 to 3.18 Å, S–Sn from 2.66 to 3.24 Å and S–Sn from 2.66 to 3.52 Å. The sheet bends by 0.4 Å across the cell.", "transition": "(0/-2)", "below_the_conduction_band_eV": {"HSE06": -0.16, "screened hybrid": 0.28, "r²SCAN+rVV10": -0.3}}, {"carriers": "a hole", "structure_in_HSE06": "No bond is made or broken. The sheet bends by 0.2 Å across the cell. The largest moment is 0.32 μB, on Sn.", "transition": "(+1/0)", "above_the_valence_band_eV": {"HSE06": -0.15, "screened hybrid": 0.23}}, {"carriers": "two holes", "structure_in_HSE06": "Of the host's atoms, these have drawn together: S–Sn from 3.37 to 2.60 Å (×2). Of the host's atoms, these have drawn apart: S–Sn from 2.66 to 3.47 Å (×2). The sheet bends by 0.5 Å across the cell.", "transition": "(+2/0)", "above_the_valence_band_eV": {"HSE06": -0.08, "screened hybrid": 0.26, "r²SCAN+rVV10": -0.36}}]}, "formation_energy_eV_per_formula_unit": {"HSE06": -0.82, "r²SCAN+rVV10": -0.77, "rev-vdW-DF2": -0.83}}, "formation_energy_when_neutral_eV": {"from solid In (I4/mmm), α-Sn and α-S": {"HSE06": 2.16, "r²SCAN+rVV10": 2.23, "rev-vdW-DF2": 2.14}, "on the two limits": "They are lower bounds, since a guest's own compounds with the host's elements may form first, which can raise them by several eV.", "Sn-rich, with In from solid In (I4/mmm)": {"HSE06": 1.34, "r²SCAN+rVV10": 1.46, "rev-vdW-DF2": 1.31}, "S-rich, with In from solid In (I4/mmm)": {"HSE06": 1.34, "r²SCAN+rVV10": 1.46, "rev-vdW-DF2": 1.31}}, "energy_to_part_it_into_its_two_neutral_defects_eV": {"HSE06": 0.52, "r²SCAN+rVV10": 0.44, "rev-vdW-DF2": 0.48}, "charge_with_the_Fermi_level_at_mid_gap": {"HSE06": "+1 or 0", "screened hybrid": "+1 or 0", "r²SCAN+rVV10": "+1 or 0", "rev-vdW-DF2": "+1 or 0 or -1"}, "charges_stable_within_the_gap": {"HSE06": [1, 0, -1], "screened hybrid": [1, 0, -1]}, "charge_transition_levels": [{"transition": "(+2/+1)", "from_the_vacuum_eV": {"HSE06": -5.34, "screened hybrid": -5.38, "r²SCAN+rVV10": -5.34, "rev-vdW-DF2": -5.36, "r²SCAN+rVV10 with spin–orbit coupling": -5.35}, "above_the_valence_band_eV": {"HSE06": -0.13, "screened hybrid": 0.29, "r²SCAN+rVV10": -0.39, "rev-vdW-DF2": -0.56, "r²SCAN+rVV10 with spin–orbit coupling": -0.38}, "below_the_conduction_band_eV": {"HSE06": 2.36, "screened hybrid": 2.79, "r²SCAN+rVV10": 2.26, "rev-vdW-DF2": 2.07, "r²SCAN+rVV10 with spin–orbit coupling": 2.17}, "notes_on_the_results": {"caution": ["In HSE06 and the screened hybrid the perfect sheet's own level for trapped holes is deeper than this one or within 0.2 eV of it, so in this step the defect holds them little better, if at all."]}}, {"transition": "(+1/0)", "from_the_vacuum_eV": {"HSE06": -4.07, "screened hybrid": -4.16, "r²SCAN+rVV10": -4.11, "rev-vdW-DF2": -4.04, "r²SCAN+rVV10 with spin–orbit coupling": -4.13}, "above_the_valence_band_eV": {"HSE06": 1.14, "screened hybrid": 1.51, "r²SCAN+rVV10": 0.84, "rev-vdW-DF2": 0.75, "r²SCAN+rVV10 with spin–orbit coupling": 0.83}, "below_the_conduction_band_eV": {"HSE06": 1.09, "screened hybrid": 1.57, "r²SCAN+rVV10": 1.03, "rev-vdW-DF2": 0.76, "r²SCAN+rVV10 with spin–orbit coupling": 0.96}}, {"transition": "(0/-1)", "from_the_vacuum_eV": {"HSE06": -3.9, "screened hybrid": -3.94, "r²SCAN+rVV10": -3.92, "rev-vdW-DF2": -3.95, "r²SCAN+rVV10 with spin–orbit coupling": -3.93}, "above_the_valence_band_eV": {"HSE06": 1.31, "screened hybrid": 1.73, "r²SCAN+rVV10": 1.04, "rev-vdW-DF2": 0.84, "r²SCAN+rVV10 with spin–orbit coupling": 1.03}, "below_the_conduction_band_eV": {"HSE06": 0.92, "screened hybrid": 1.36, "r²SCAN+rVV10": 0.83, "rev-vdW-DF2": 0.66, "r²SCAN+rVV10 with spin–orbit coupling": 0.75}}, {"transition": "(-1/-2)", "from_the_vacuum_eV": {"HSE06": -2.63, "screened hybrid": -2.72, "r²SCAN+rVV10": -2.7, "rev-vdW-DF2": -2.69, "r²SCAN+rVV10 with spin–orbit coupling": -2.73}, "above_the_valence_band_eV": {"HSE06": 2.58, "screened hybrid": 2.95, "r²SCAN+rVV10": 2.25, "rev-vdW-DF2": 2.11, "r²SCAN+rVV10 with spin–orbit coupling": 2.23}, "below_the_conduction_band_eV": {"HSE06": -0.35, "screened hybrid": 0.13, "r²SCAN+rVV10": -0.38, "rev-vdW-DF2": -0.6, "r²SCAN+rVV10 with spin–orbit coupling": -0.45}, "notes_on_the_results": {"caution": ["In HSE06 and the screened hybrid the perfect sheet's own level for trapped electrons is deeper than this one or within 0.2 eV of it, so in this step the defect holds them little better, if at all."]}}], "agreement_of_the_methods": "HSE06, r²SCAN+rVV10 and rev-vdW-DF2 agree on the sign of the formation energy from the elements, and span 0.09 eV, or 4% of the largest. HSE06, screened hybrid, r²SCAN+rVV10 and rev-vdW-DF2 agree on its charge at mid-gap, though a level lies close to there. From the vacuum, the 4 functionals' (+2/+1) levels span 0.04 eV, or 2% of HSE06's gap. From the vacuum, the 4 functionals' (+1/0) levels span 0.12 eV, or 5% of HSE06's gap. From the vacuum, the 4 functionals' (0/-1) levels span 0.05 eV, or 2% of HSE06's gap. From the vacuum, the 4 functionals' (-1/-2) levels span 0.09 eV, or 4% of HSE06's gap.", "states": [{"charge": 2, "method": "HSE06", "net_spin_μB": 1, "structure": "One S lies 0.44 Å inwards and 1.21 Å sideways from a site of S, with 3 Sn at 2.58, 2.63 and 2.65 Å. From it, that site's other neighbours are 1 Sn at 4.16 Å. One In lies 0.35 Å inwards and 0.50 Å sideways from a site of Sn, with 3 S at 2.55, 2.60 and 2.74 Å. A site of S is empty, and around it Sn–Sn is 4.88 Å, against 4.16 Å in the perfect sheet. Of the host's atoms, these have drawn together: S–Sn from 3.37 to 2.66 Å, S–Sn from 3.37 to 2.67 Å and S–Sn from 3.37 to 2.77 Å. Of the host's atoms, these have drawn apart: S–Sn from 2.66 to 3.35 Å and S–Sn from 2.66 to 3.56 Å. The sheet bends by 0.2 Å across the cell.", "largest_moments_μB": ["In 0.48", "S 0.13", "S 0.09", "S 0.08", "S 0.05"], "Bader_charges_e": ["S -1.07", "In +0.99"], "one_electron_levels_in_the_gap_eV": {"HSE06": ["0.22: up, filled, 48% on S, 36% on In, 16% on Sn", "1.36: down, empty, 42% on In, 42% on S, 16% on Sn"], "r²SCAN+rVV10 with spin–orbit coupling": ["0.11: filled", "0.89: empty"]}, "charge_correction_eV": 1.99, "nearest_atoms": ["S -0.92 -0.07 -0.74", "In 2.48 0.71 0.94", "Sn 0.11 2.20 -1.58", "S 2.35 0.88 -1.60", "S 4.18 -1.25 1.06", "Sn -1.90 0.36 1.61", "Sn 0.08 -2.11 -2.10", "S 4.13 2.90 0.86", "Sn -3.92 2.69 -1.51", "S 0.39 2.86 0.94", "S -3.32 2.52 0.99", "Sn -3.78 -1.79 -1.44", "Sn -1.73 -4.11 1.37", "S 2.05 -3.41 -0.96", "Sn 2.16 -4.18 1.50", "S -3.86 -1.29 1.08", "S -1.81 -3.61 -1.17", "Sn 4.33 2.61 -1.75", "Sn 6.25 0.37 1.37", "Sn 4.16 -1.84 -1.47"], "next_states_found": [{"higher_by_eV": {"HSE06": 0.11}, "net_spin_μB": 1, "structure": "One S lies 0.73 Å inwards and 1.13 Å sideways from a site of S, with 2 Sn at 2.61 and 2.67 Å and 1 In at 2.67 Å. From it, that site's other neighbours are 1 Sn at 2.98 Å. One In lies 0.58 Å inwards and 0.62 Å sideways from a site of Sn, with 3 S at 2.54, 2.58 and 2.67 Å. A site of S is empty, and around it Sn–Sn is 4.62 Å, against 4.16 Å in the perfect sheet. Of the host's atoms, these have drawn together: S–Sn from 3.37 to 2.63 Å, S–Sn from 3.37 to 2.66 Å and S–Sn from 3.37 to 2.71 Å. Of the host's atoms, these have drawn apart: S–Sn from 2.66 to 3.25 Å, S–Sn from 2.66 to 3.55 Å and S–Sn from 2.66 to 3.77 Å. The sheet bends by 0.2 Å across the cell."}]}, {"charge": 1, "method": "HSE06", "net_spin_μB": 0, "structure": "One In lies 0.21 Å inwards and 0.80 Å sideways from a site of Sn, with 2 S at 2.77 and 2.85 Å. A site of S is empty, and around it Sn–Sn is 4.75 Å, against 4.16 Å in the perfect sheet. The two sites are 2.66 Å apart. Of the host's atoms, these have drawn together: S–Sn from 3.37 to 2.65 Å, S–Sn from 3.37 to 2.67 Å, S–Sn from 3.37 to 2.70 Å and S–Sn from 3.37 to 2.81 Å. Of the host's atoms, these have drawn apart: S–Sn from 2.66 to 3.31 Å, S–Sn from 2.66 to 3.53 Å and S–Sn from 2.66 to 3.91 Å.", "Bader_charges_e": ["In +0.66"], "one_electron_levels_in_the_gap_eV": {"HSE06": [], "r²SCAN+rVV10 with spin–orbit coupling": []}, "charge_correction_eV": 0.48, "nearest_atoms": ["In 0.75 0.55 1.16", "S 1.42 1.58 -1.33", "Sn -2.84 1.25 1.50", "S 3.34 -0.64 1.11", "S -2.08 0.93 -0.95", "S 0.95 -2.29 -0.83", "S -0.61 3.69 1.01", "Sn -2.71 -3.16 1.30", "Sn -0.96 -1.14 -2.16", "Sn 1.14 -3.24 1.58", "S 3.26 3.79 1.02", "S -2.82 -2.68 -1.24", "Sn 3.21 -0.91 -1.41", "Sn -0.65 3.10 -1.53", "Sn 5.20 1.13 1.46"], "next_states_found": [{"higher_by_eV": {"HSE06": 0.11}, "net_spin_μB": 0, "structure": "One In lies 0.80 Å inwards and 0.97 Å sideways from a site of Sn, with 2 S at 2.58 and 2.63 Å and 1 Sn at 3.12 Å. A site of S is empty, and around it Sn–Sn is 4.48 Å, against 4.16 Å in the perfect sheet. The two sites are 2.66 Å apart. The sheet bends by 0.3 Å across the cell."}]}, {"charge": 0, "method": "HSE06", "net_spin_μB": 1, "structure": "One In lies 0.83 Å inwards and 1.21 Å sideways from a site of Sn, with 2 S at 2.61 and 2.71 Å and 2 Sn at 3.08 and 3.16 Å. A site of S is empty, and around it Sn–Sn is 4.66 Å, against 4.16 Å in the perfect sheet. The two sites are 2.67 Å apart. The sheet bends by 0.3 Å across the cell.", "largest_moments_μB": ["Sn 0.41", "In 0.23", "Sn 0.13"], "Bader_charges_e": ["In +0.55"], "one_electron_levels_in_the_gap_eV": {"HSE06": ["0.82: up, filled, 55% on Sn, 23% on In, 22% on S", "1.79: down, empty, 58% on Sn, 21% on In, 21% on S"], "r²SCAN+rVV10 with spin–orbit coupling": ["0.70: filled", "1.43: empty"]}, "nearest_atoms": ["In 0.07 0.03 0.33", "S 2.59 -0.87 0.74", "S 0.91 1.52 -1.64", "Sn -2.76 1.08 1.26", "Sn -0.92 -1.66 -2.04", "Sn -2.89 -3.58 1.28", "Sn 0.89 -3.60 1.05", "S 2.91 3.50 0.88", "S -1.04 3.55 0.81", "S -2.91 1.35 -1.26", "Sn 4.63 0.83 1.21", "S -2.91 -3.09 -1.23", "S -4.81 -0.81 0.97", "Sn 2.91 -1.42 -1.73", "S 0.97 -3.36 -1.51", "Sn -1.04 3.21 -1.77"], "next_states_found": [{"higher_by_eV": {"HSE06": 0.0}, "net_spin_μB": 1, "structure": "One In lies 0.33 Å outwards and 0.15 Å sideways from a site of Sn, with 2 S at 2.79 and 2.94 Å. A site of S is empty, and around it Sn–Sn is 3.20 Å, against 4.16 Å in the perfect sheet. The two sites are 2.66 Å apart. The sheet bends by 0.2 Å across the cell."}, {"higher_by_eV": {"HSE06": 0.42}, "net_spin_μB": 1, "structure": "One S lies 0.28 Å inwards and 1.18 Å sideways from a site of S, with 3 Sn at 2.58, 2.61 and 2.67 Å. From it, that site's other neighbours are 1 Sn at 3.65 Å. One In lies 0.23 Å inwards and 0.77 Å sideways from a site of Sn, with 2 S at 2.78 and 2.86 Å. One S lies 0.30 Å outwards and 1.00 Å sideways from a site of S, with 3 Sn at 2.58 (×2) and 2.69 Å. From it, that site's other neighbours are 1 Sn at 3.45 Å. A site of S is empty, and around it Sn–Sn is 4.75 Å, against 4.16 Å in the perfect sheet. Around a taken site of S, Sn–Sn has closed from 4.16 to 3.22 Å. Of the host's atoms, these have drawn together: S–Sn from 3.37 to 2.63 Å. Of the host's atoms, these have drawn apart: S–Sn from 2.66 to 3.58 Å. The sheet bends by 0.3 Å across the cell."}]}, {"charge": -1, "method": "HSE06", "net_spin_μB": 0, "structure": "One In lies 0.21 Å outwards and 0.24 Å sideways from a site of Sn, with 2 S at 2.74 and 2.89 Å. A site of S is empty, and around it Sn–Sn is 3.21 Å, against 4.16 Å in the perfect sheet. The two sites are 2.66 Å apart. The sheet bends by 0.2 Å across the cell.", "Bader_charges_e": ["In +0.61"], "one_electron_levels_in_the_gap_eV": {"HSE06": ["0.76: filled, 77% on Sn, 21% on S"], "r²SCAN+rVV10 with spin–orbit coupling": ["0.60 (×2): filled"]}, "charge_correction_eV": 0.54, "nearest_atoms": ["In 0.91 0.78 1.66", "Sn -2.50 0.32 1.11", "Sn -1.08 -1.15 -1.36", "S 1.05 1.32 -1.03", "S 3.18 -0.93 1.12", "Sn -2.86 -3.35 1.12", "Sn 0.98 -3.42 1.41", "S 3.02 3.58 1.14", "S -0.91 3.63 1.01", "S 0.98 -2.89 -1.06", "S -2.88 1.42 -1.21", "S -4.84 -0.92 0.81", "S -2.95 -3.11 -1.41"], "next_states_found": [{"higher_by_eV": {"HSE06": 0.2}, "net_spin_μB": 0, "structure": "One Sn lies 0.37 Å outwards and 1.08 Å sideways from a site of Sn, with 2 S at 2.61 and 2.66 Å and 1 In at 2.92 Å. From it, that site's other neighbours are 1 S at 3.95 Å. One In lies 0.44 Å inwards and 1.32 Å sideways from a site of S, with 2 S at 2.66 and 2.76 Å and 2 Sn at 2.92 and 2.97 Å. A site of Sn is empty, and around it S–S is 3.78 Å, against 3.66 Å in the perfect sheet. The sheet bends by 0.4 Å across the cell."}]}, {"charge": -2, "method": "HSE06", "net_spin_μB": 1, "structure": "One Sn lies 0.38 Å outwards and 1.12 Å sideways from a site of S, with 1 S at 2.66 Å, 1 In at 3.09 Å and 2 Sn at 3.09 and 3.27 Å. One In lies 0.17 Å outwards and 0.06 Å sideways from a site of Sn, with 2 S at 2.72 and 2.93 Å and 1 Sn at 3.09 Å. A site of Sn is empty, and around it S–S is 3.72 Å, against 3.66 Å in the perfect sheet. The sheet bends by 0.3 Å across the cell.", "largest_moments_μB": ["Sn 0.30", "In 0.27", "Sn 0.11"], "Bader_charges_e": ["Sn +0.23", "In +0.51"], "one_electron_levels_in_the_gap_eV": {"HSE06": ["0.58: up, filled, 77% on Sn, 21% on S", "1.35: up, filled, 50% on Sn, 25% on In, 25% on S", "0.01: down, filled, 53% on S, 32% on Sn, 14% on In", "0.66: down, filled, 77% on Sn, 20% on S", "2.14: down, empty, 54% on Sn, 27% on S, 19% on In"], "r²SCAN+rVV10 with spin–orbit coupling": ["0.44: filled", "0.50: filled", "1.14: filled", "1.72: empty"]}, "charge_correction_eV": 2.1, "nearest_atoms": ["Sn -0.70 -0.40 1.54", "In 2.20 0.67 1.70", "S -1.61 0.92 -0.57", "Sn 0.18 -1.42 -1.24", "S 2.28 1.19 -0.97", "S 4.34 -1.21 1.06", "S -3.94 -1.45 1.09", "Sn -1.64 -3.51 1.24", "Sn 2.17 -3.60 1.29", "S -3.68 3.40 1.36", "S 0.30 3.43 1.22", "S 4.23 3.45 1.16", "Sn -3.52 2.71 -1.08", "S 2.25 -3.21 -1.20", "S -1.82 -3.30 -1.28", "Sn 0.21 2.71 -1.27", "Sn -5.66 0.43 1.57", "Sn 6.16 0.60 1.47"]}], "lowest_neutral_shapes_of_the_search": [{"method": "r²SCAN+rVV10, roughly, in the small cell", "above_the_lowest_eV": 0.0, "net_spin_μB": 1, "structure": "One In lies 0.65 Å inwards and 1.18 Å sideways from a site of Sn, with 2 S at 2.65 and 2.77 Å and 2 Sn at 3.11 and 3.28 Å. A site of S is empty, and around it Sn–Sn is 4.55 Å, against 4.17 Å in the perfect sheet. The two sites are 2.66 Å apart."}, {"method": "r²SCAN+rVV10, roughly, in the small cell", "above_the_lowest_eV": 0.03, "net_spin_μB": 1, "structure": "One In lies 0.17 Å outwards and 0.10 Å sideways from a site of Sn, with 2 S at 2.77 and 2.87 Å. A site of S is empty, and around it Sn–Sn is 3.25 Å, against 4.17 Å in the perfect sheet. The two sites are 2.67 Å apart."}, {"method": "r²SCAN+rVV10, roughly, in the small cell", "above_the_lowest_eV": 0.26, "net_spin_μB": 1, "structure": "One In lies 0.20 Å inwards and 0.88 Å sideways from a site of Sn, with 2 S at 2.79 Å. A site of S is empty, and around it Sn–Sn is 4.62 Å, against 4.17 Å in the perfect sheet. The two sites are 2.67 Å apart. Of the host's atoms, these have drawn together: S–Sn from 3.31 to 2.60 Å, S–Sn from 3.31 to 2.63 Å, S–Sn from 3.31 to 2.64 Å, S–Sn from 3.31 to 2.65 Å and Sn–Sn from 4.17 to 3.15 Å. Of the host's atoms, these have drawn apart: S–Sn from 2.67 to 3.39 Å, S–Sn from 2.67 to 3.44 Å, S–Sn from 2.67 to 3.47 Å and S–Sn from 2.67 to 3.71 Å. The sheet bends by 0.3 Å across the cell."}], "run_times": ["r²SCAN+rVV10 single point in our DFT code (48 atoms): 20 s on 4 vCPUs (AMD EPYC).", "r²SCAN+rVV10 rough relaxations of the search, up to eight in turn, in our DFT code, 18 runs (47 atoms): 90 to 3,938 s each on 4 vCPUs (AMD EPYC 9755).", "relaxations with a learned potential, and not DFT (47 atoms): 3 s on one shared H100.", "r²SCAN+rVV10 single point in our DFT code, 7 runs (99 to 100 atoms): 27 to 160 s each on 16 vCPUs (AMD EPYC, AMD EPYC 9755).", "r²SCAN+rVV10 relaxation in our DFT code, 13 runs (99 atoms): 106 to 788 s each on 16 vCPUs (AMD EPYC 9755).", "HSE06 single point in our DFT code (100 atoms): 14 s on one H100.", "HSE06 relaxation in our DFT code, 22 runs (99 atoms): 12 to 42 s each on one H100.", "HSE06 search for a lower electronic state in our DFT code, 6 runs (99 atoms): 26 to 32 s each on one H100.", "r²SCAN+rVV10 search for a lower electronic state in our DFT code, 6 runs (99 atoms): 147 to 432 s each on 16 vCPUs (AMD EPYC 9755, Intel Xeon 6975P-C).", "screened hybrid single point in our DFT code (100 atoms): 29 s on one H100.", "screened hybrid single point with a search for a lower electronic state in our DFT code, 5 runs (99 atoms): 36 to 95 s each on one H100.", "rev-vdW-DF2 single point in our DFT code (100 atoms): 29 s on 16 vCPUs (AMD EPYC).", "rev-vdW-DF2 relaxation with a search for a lower electronic state in our DFT code, 5 runs (99 atoms): 162 to 364 s each on 16 vCPUs (AMD EPYC 9755).", "r²SCAN+rVV10 spin–orbit single point in our DFT code (100 atoms): 15 s on one H200.", "r²SCAN+rVV10 spin–orbit single point with a search for a lower electronic state in our DFT code, 5 runs (99 atoms): 11 to 26 s each on one H100."]}